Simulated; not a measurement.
{"material": "amorphous SiO₂/largely crystalline HfO₂ with an oxide layer of 75% Al and 25% Po", "family": "dipole layers between amorphous silica and largely crystalline hafnia", "design": {"dopant": "Po", "codopant": "Al", "share": 75}, "added_cations_1e14_per_cm2": {"Al": 5.44, "Po": 1.81}, "method": "Learned potentials made this structure. NEP89 quenched the two films, and PET-MAD relaxed them, and then, with every mass set to 25 u, melted the middle of the stack at 5000 K, held it at 3200 K for 4.5 ps, cooled it to 1400 K in 9 ps and then to 100 K, and relaxed it. r²SCAN at 500 eV (PAW, Γ point, dipole correction) then relaxed it for up to 12 steps, towards 0.12 eV/Å. Atoms tagged 0 stayed where the potentials put them, and those tagged 2 moved as one body. The undoped stacks' and crystalline oxides' values were calculated beforehand in the DFT code, with the same PAW files. A threshold shift is the vacuum step of a blank, which is the same stack with a layer of HfO₂, less this stack's.", "check_against_measurements": "This method missed its check: for six elements, differences between mean shifts were 0.32 V off, where 0.25 was allowed and predicting no change gives 0.44. That supports a large change's direction, and not its size. The other quantities are unchecked. Measured with Al alone, in other stacks: +40 mV for each 10¹⁴/cm² (Suarez-Segovia et al., IEEE Electron Device Letters), and +0.12 V for 0.56 nm of its oxide (Zheng et al., IEEE Transactions on Electron Devices, 2022). No measured shift was compared for Po.", "limits": "There is no silicon channel, gate metal or fixed charge, and the layer was put at the interface by hand. The potentials have no explicit long-range electrostatics. PET-MAD's energies favour large dipoles more than r²SCAN's do, so it probably exaggerates differences between layers. The slab's free faces can set its gap. The melt's height is fixed by an assumed volume for each oxide, which the added thickness mostly repeats.", "note": "This is one small glass. Its step scatters from glass to glass by 0.6 to 1.2 V, depending on the layer, so only the mean of many is a prediction. A state's shares are as the DFT code divides it among the atoms, and another division would give other shares.", "zero_of_the_shifts": "The blank only adds HfO₂ to HfO₂, which should shift nothing, yet its vacuum step lies 0.26 ± 0.05 V from that of the stack with no layer, for an unknown cause. So the zero of these shifts is unsure by about that much, and those from the blank were mostly more negative than the measured ones.", "threshold_shift_of_all_cells_V": {"mean": -0.368, "standard_error": 0.079, "cells": 126, "mean_from_the_stack_with_no_layer": -0.106}, "r2SCAN": {"vacuum_step_hafnia_less_silica_eV": -0.547, "slab_gap_eV": 3.042, "highest_filled_state_shares": {"O": 0.95, "Si": 0.0, "Hf": 0.05, "Po": 0.0, "Al": 0.0}, "lowest_empty_state_shares": {"O": 0.45, "Si": 0.02, "Hf": 0.04, "Po": 0.48, "Al": 0.01}, "threshold_shift_V": -0.508, "largest_force_left_eV_per_angstrom": 0.115, "dopants": {"Al": {"effective_coordination_number": 4.19, "oxygen_bond_angstrom": 1.791, "share_of_its_oxygens_on_Si": 0.12, "share_of_its_oxygens_on_Hf": 0.83}, "Po": {"effective_coordination_number": 3.39, "oxygen_bond_angstrom": 2.044, "share_of_its_oxygens_on_Si": 0.43, "share_of_its_oxygens_on_Hf": 0.43}}, "Si_O_Si_bridges": 43, "oxygens_on_one_Si": 10, "O_O_bonds": 0}, "structure_from_the_learned_potentials": {"cell_angstrom": [10.5, 10.5, 29.0], "elements": "O Si O O O Si Si Si Si O O Si O O Si O O Si O O O Si O O O O O Si Si Si O O O O O Si O Si O Si O O O Si Si O O O Si Si O O Si O Si O O O O O O Si O O Si O O O O O O Si Hf O O Hf O Hf O Hf O O Hf O Hf O O O O O Hf Hf Hf O O Hf O O O Hf O Hf O Hf O O O O Hf Hf Hf Hf O Hf O O O Hf O O O O O Hf O Hf O O O O Hf O O O O Hf O O O O O Hf O O O O Po Al Al Al O Po O O O O O Al Al O Al O O O O", "tags": "000101101000011110101101111000110100010111000001100111101000011001010111222211211122221111112221221122221111221112222112212122111112211121222211111111111111111111111", "positions_angstrom": [[9.705, 2.914, 5.36], [5.353, 4.503, 6.77], [2.316, 9.972, 5.884], [6.291, 3.802, 10.616], [0.91, 6.389, 7.7], [8.859, 2.619, 13.806], [5.271, 9.826, 11.656], [0.956, 6.766, 6.101], [1.697, 7.156, 11.816], [6.154, 0.969, 7.966], [7.594, 1.298, 5.798], [10.492, 2.656, 8.51], [0.578, 3.699, 7.414], [7.656, 9.073, 10.204], [4.896, 3.564, 9.768], [2.113, 4.808, 9.478], [2.124, 10.324, 10.42], [9.18, 1.547, 6.136], [5.227, 10.005, 10.076], [6.654, 5.392, 6.391], [9.119, 5.71, 16.496], [2.33, 10.239, 12.04], [1.204, 1.643, 8.888], [1.647, 0.897, 12.917], [7.377, 2.062, 14.27], [6.414, 0.202, 12.414], [8.752, 4.83, 11.228], [7.882, 5.614, 7.397], [3.874, 9.891, 6.421], [2.011, 6.292, 8.886], [3.934, 0.046, 12.288], [7.031, 6.432, 10.366], [5.508, 2.968, 6.253], [0.493, 6.579, 12.71], [10.183, 0.298, 5.787], [0.75, 9.684, 6.35], [4.953, 0.424, 5.718], [7.962, 7.55, 9.621], [9.308, 1.839, 7.735], [2.386, 4.572, 11.077], [10.07, 10.352, 10.188], [0.961, 3.897, 11.573], [0.666, 5.363, 5.278], [6.073, 1.426, 6.4], [3.725, 6.947, 6.583], [9.153, 5.271, 6.552], [5.13, 4.514, 8.392], [3.795, 3.785, 10.981], [9.869, 3.635, 11.287], [10.303, 4.247, 6.093], [4.221, 5.457, 6.126], [9.759, 3.187, 9.775], [0.95, 0.089, 9.336], [9.046, 7.319, 14.232], [7.468, 4.856, 10.219], [3.804, 10.355, 7.985], [9.217, 2.478, 12.203], [2.442, 7.147, 5.647], [4.506, 8.368, 6.346], [0.769, 9.697, 7.983], [0.193, 8.203, 5.884], [9.203, 9.175, 10.856], [9.292, 9.284, 12.463], [7.91, 7.113, 8.047], [4.909, 0.551, 8.935], [1.613, 7.254, 10.161], [7.689, 4.542, 8.618], [4.516, 2.023, 9.48], [3.37, 6.848, 8.18], [5.255, 8.255, 12.014], [9.491, 7.656, 10.238], [9.39, 8.905, 14.065], [1.043, 6.496, 23.284], [1.034, 2.494, 21.716], [1.043, 5.019, 21.9], [4.541, 1.242, 23.296], [5.281, 8.217, 14.975], [2.103, 4.104, 16.015], [2.792, 5.345, 23.716], [9.642, 0.045, 18.761], [0.803, 4.139, 17.723], [2.002, 6.796, 18.003], [6.29, 3.905, 22.19], [6.293, 0.094, 23.722], [1.039, 1.239, 23.296], [8.039, 10.272, 21.901], [5.023, 2.434, 18.104], [7.516, 5.957, 18.797], [4.984, 0.89, 15.023], [5.904, 5.744, 13.556], [7.939, 3.094, 19.445], [3.857, 6.469, 17.278], [8.041, 6.495, 23.286], [4.537, 7.742, 21.708], [1.041, 10.274, 21.894], [10.206, 5.689, 14.35], [2.79, 2.536, 23.67], [8.036, 2.495, 21.71], [10.119, 6.717, 18.956], [1.036, 10.495, 16.214], [6.293, 7.785, 23.664], [8.04, 1.243, 23.294], [4.542, 10.27, 21.907], [2.791, 3.903, 22.194], [8.116, 1.215, 19.212], [2.876, 9.796, 16.096], [2.74, 3.736, 20.093], [3.5, 4.422, 17.54], [6.29, 9.157, 22.192], [9.79, 9.16, 22.18], [4.776, 9.605, 16.247], [0.962, 3.117, 19.45], [4.628, 8.315, 17.807], [4.541, 6.49, 23.291], [2.784, 7.788, 23.661], [9.783, 2.539, 23.672], [8.036, 7.745, 21.701], [1.166, 8.038, 19.362], [7.516, 3.497, 17.432], [9.792, 5.35, 23.714], [4.54, 5.019, 21.901], [0.674, 1.34, 18.868], [9.791, 7.79, 23.651], [8.105, 7.659, 19.487], [4.537, 2.491, 21.711], [2.789, 9.156, 22.186], [0.81, 9.404, 17.944], [1.293, 3.878, 14.168], [6.289, 8.541, 20.041], [5.964, 5.722, 16.481], [4.474, 4.064, 19.247], [9.792, 0.095, 23.712], [6.291, 5.343, 23.714], [8.295, 8.942, 17.935], [9.488, 0.432, 16.798], [6.118, 2.218, 16.579], [2.786, 0.093, 23.715], [1.811, 1.917, 15.756], [8.04, 5.022, 21.899], [1.043, 7.744, 21.697], [6.288, 2.536, 23.665], [9.789, 3.907, 22.195], [6.273, 3.846, 20.116], [9.706, 3.812, 20.038], [2.078, 8.653, 12.372], [8.931, 4.204, 14.095], [6.553, 7.629, 13.5], [5.176, 5.13, 15.017], [0.135, 5.852, 17.476], [7.556, 5.341, 17.165], [3.527, 5.598, 15.386], [5.501, 1.874, 13.369], [0.995, 5.821, 15.864], [8.069, 9.51, 14.823], [9.977, 1.731, 14.502], [2.773, 5.902, 11.917], [4.528, 6.143, 19.204], [4.632, 7.922, 19.761], [1.127, 2.113, 14.079], [5.247, 3.382, 15.097], [8.055, 9.952, 16.502], [6.496, 0.222, 16.846], [2.978, 8.678, 20.034], [0.25, 9.371, 14.783], [9.806, 9.012, 20.099]]}, "structure_after_r2SCAN": {"cell_angstrom": [10.5, 10.5, 29.0], "elements": "O Si O O O Si Si Si Si O O Si O O Si O O Si O O O Si O O O O O Si Si Si O O O O O Si O Si O Si O O O Si Si O O O Si Si O O Si O Si O O O O O O Si O O Si O O O O O O Si Hf O O Hf O Hf O Hf O O Hf O Hf O O O O O Hf Hf Hf O O Hf O O O Hf O Hf O Hf O O O O Hf Hf Hf Hf O Hf O O O Hf O O O O O Hf O Hf O O O O Hf O O O O Hf O O O O O Hf O O O O Po Al Al Al O Po O O O O O Al Al O Al O O O O", "tags": "000101101000011110101101111000110100010111000001100111101000011001010111222211211122221111112221221122221111221112222112212122111112211121222211111111111111111111111", "positions_angstrom": [[9.705, 2.914, 5.36], [5.353, 4.503, 6.77], [2.316, 9.972, 5.884], [6.305, 3.772, 10.607], [0.91, 6.389, 7.7], [9.048, 2.514, 13.771], [5.383, 9.744, 11.622], [0.956, 6.766, 6.101], [1.774, 7.138, 11.813], [6.154, 0.969, 7.966], [7.594, 1.298, 5.798], [10.492, 2.656, 8.51], [0.578, 3.699, 7.414], [7.72, 9.037, 10.229], [4.906, 3.556, 9.762], [2.12, 4.805, 9.467], [2.203, 10.31, 10.37], [9.18, 1.547, 6.136], [5.302, 9.992, 10.043], [6.654, 5.392, 6.391], [9.472, 5.543, 16.454], [2.453, 10.199, 11.985], [1.204, 1.643, 8.888], [1.773, 0.846, 12.866], [7.578, 1.947, 14.237], [6.547, 0.076, 12.402], [8.743, 4.779, 11.265], [7.882, 5.614, 7.397], [3.874, 9.891, 6.421], [2.011, 6.292, 8.886], [4.052, -0.016, 12.239], [7.07, 6.408, 10.378], [5.508, 2.968, 6.253], [0.603, 6.563, 12.742], [10.183, 0.298, 5.787], [0.75, 9.684, 6.35], [4.953, 0.424, 5.718], [7.998, 7.519, 9.623], [9.308, 1.839, 7.735], [2.408, 4.565, 11.063], [10.135, 10.307, 10.214], [0.98, 3.92, 11.58], [0.666, 5.363, 5.278], [6.073, 1.426, 6.4], [3.725, 6.947, 6.583], [9.153, 5.271, 6.552], [5.13, 4.514, 8.392], [3.807, 3.767, 10.97], [9.898, 3.619, 11.294], [10.303, 4.247, 6.093], [4.221, 5.457, 6.126], [9.79, 3.236, 9.762], [0.989, 0.082, 9.335], [9.155, 7.17, 14.249], [7.484, 4.826, 10.227], [3.804, 10.355, 7.985], [9.307, 2.389, 12.153], [2.442, 7.147, 5.647], [4.506, 8.368, 6.346], [0.769, 9.697, 7.983], [0.193, 8.203, 5.884], [9.282, 9.105, 10.852], [9.408, 9.129, 12.454], [7.91, 7.113, 8.047], [4.909, 0.551, 8.935], [1.628, 7.248, 10.162], [7.689, 4.542, 8.618], [4.516, 2.012, 9.49], [3.37, 6.848, 8.18], [5.38, 8.179, 11.987], [9.541, 7.595, 10.199], [9.561, 8.747, 14.057], [1.417, 6.311, 23.216], [1.408, 2.309, 21.648], [1.416, 4.834, 21.832], [4.915, 1.057, 23.228], [5.547, 8.08, 14.92], [2.422, 3.982, 15.966], [3.166, 5.161, 23.648], [9.968, -0.105, 18.697], [1.163, 3.988, 17.678], [2.309, 6.632, 17.96], [6.664, 3.721, 22.122], [6.667, -0.091, 23.655], [1.413, 1.054, 23.228], [8.413, 10.088, 21.834], [5.312, 2.293, 18.035], [7.861, 5.785, 18.732], [5.228, 0.759, 14.987], [6.145, 5.646, 13.473], [8.307, 2.96, 19.391], [4.17, 6.339, 17.224], [8.415, 6.31, 23.219], [4.911, 7.558, 21.641], [1.415, 10.089, 21.827], [10.411, 5.576, 14.407], [3.163, 2.351, 23.603], [8.41, 2.311, 21.643], [10.449, 6.568, 18.908], [1.31, 10.315, 16.144], [6.667, 7.6, 23.596], [8.414, 1.059, 23.227], [4.916, 10.086, 21.84], [3.165, 3.719, 22.127], [8.458, 1.093, 19.097], [3.154, 9.634, 16.013], [3.098, 3.577, 20.02], [3.838, 4.29, 17.475], [6.664, 8.972, 22.124], [10.164, 8.975, 22.113], [5.052, 9.473, 16.195], [1.325, 2.93, 19.403], [4.937, 8.18, 17.744], [4.915, 6.305, 23.223], [3.158, 7.603, 23.594], [10.157, 2.355, 23.604], [8.41, 7.56, 21.634], [1.499, 7.89, 19.32], [7.831, 3.351, 17.354], [10.166, 5.166, 23.646], [4.914, 4.834, 21.833], [1.017, 1.174, 18.764], [10.165, 7.606, 23.584], [8.457, 7.483, 19.44], [4.911, 2.307, 21.643], [3.163, 8.972, 22.119], [1.122, 9.235, 17.868], [1.519, 3.774, 14.146], [6.643, 8.365, 19.967], [6.317, 5.601, 16.39], [4.824, 3.928, 19.193], [10.166, -0.089, 23.644], [6.665, 5.159, 23.647], [8.615, 8.783, 17.89], [9.779, 0.272, 16.735], [6.414, 2.09, 16.53], [3.16, -0.091, 23.647], [2.061, 1.77, 15.697], [8.414, 4.838, 21.831], [1.417, 7.56, 21.63], [6.662, 2.352, 23.598], [10.163, 3.723, 22.127], [6.625, 3.666, 20.043], [10.086, 3.651, 19.968], [2.187, 8.628, 12.33], [9.137, 4.1, 14.048], [6.742, 7.525, 13.398], [5.483, 5.014, 14.959], [0.512, 5.707, 17.453], [7.884, 5.184, 17.102], [3.839, 5.487, 15.33], [5.722, 1.754, 13.366], [1.322, 5.707, 15.816], [8.267, 9.4, 14.804], [10.17, 1.639, 14.461], [2.853, 5.895, 11.872], [4.875, 6.003, 19.13], [4.985, 7.758, 19.71], [1.318, 2.025, 14.074], [5.48, 3.261, 15.052], [8.317, 9.813, 16.489], [6.763, 0.094, 16.82], [3.332, 8.502, 19.961], [0.455, 9.184, 14.733], [10.159, 8.861, 20.032]]}, "run_times": ["melt and quench of 2 cells with the learned potential PET-MAD, 64 runs (165 atoms): 3,810 to 7,407 s each on 4 vCPUs (AMD EPYC).", "r²SCAN relaxation, 127 runs (165 atoms): 298 to 1,766 s each on 16 vCPUs (AMD EPYC, Intel Xeon).", "HSE06 single point, 4 runs (165 atoms): 636 to 881 s each on 16 vCPUs (AMD EPYC, Intel Xeon)."]}